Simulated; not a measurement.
{"material": "amorphous La₄₃Al₃₇Hf₂₀ oxide", "nominal_atomic_percent": {"Al": 14.23, "Hf": 7.69, "La": 16.54, "O": 61.54}, "how_its_cells_were_made": "The learned potential PET-MAD-S 1.6 cooled 6 melts of about 98 atoms (starting temperature 3600 to 4400 K) at 79 to 97 K/ps, with its pressure corrected to DFT's, to 45% of their starting temperature, and then to 300 K in a few ps. VASP, in r²SCAN+rVV10 without spin, then relaxed each glass's atoms and volume at 0 K. Springs kept the hot anions from pairing. So fast a quench leaves more disorder than a real glass has, and the composition may really crystallise or unmix.", "cell": "Number 4 of 6. One cell's values scatter about the glass's.", "atoms_in_the_cell": {"Al": 14, "Hf": 7, "La": 16, "O": 59}, "structure": {"method": "A learned potential's quench, last relaxed in r²SCAN+rVV10 by our DFT code.", "cubic_cell_side_angstrom": 10.955, "positions_angstrom": {"Al": [[8.88, 0.81, 3.52], [6.8, 6.77, 7.39], [7.07, 4.79, 9.93], [1.19, 0.54, 7.06], [0.77, 2.31, 9.7], [9.7, 0.07, 6.15], [5.5, 2.2, 10.41], [6.51, 1.05, 5.65], [4.88, 7.63, 9.51], [2.55, 2.64, 1.26], [0.06, 3.1, 3.68], [2.53, 4.6, 5.15], [1.26, 6.54, 6.76], [0.49, 3.29, 6.77]], "Hf": [[3.29, 10.85, 9.94], [0.3, 8.58, 8.49], [0.67, 5.05, 1.63], [2.72, 10.92, 3.75], [8.35, 1.23, 10.82], [3.32, 7.13, 3.75], [5.14, 9.3, 1.33]], "La": [[1.98, 7.79, 0.4], [3.89, 8.97, 6.64], [4.85, 5.11, 1.31], [8.45, 7.97, 0.58], [6.84, 10.03, 8.66], [10.1, 5.55, 9.16], [8.4, 2.55, 7.8], [9.37, 5.75, 5.3], [3.97, 1.78, 6.97], [0.06, 8.58, 3.69], [5.44, 1.53, 2.55], [8.37, 4.04, 1.74], [5.64, 4.35, 5.1], [2.91, 4.78, 9.16], [0.22, 10.87, 0.84], [7.04, 8.85, 4.52]], "O": [[4.23, 1.58, 9.28], [0.93, 10.66, 3.0], [8.36, 10.27, 10.51], [6.88, 2.33, 0.79], [10.19, 1.48, 9.92], [1.14, 6.8, 9.42], [10.61, 8.73, 1.44], [7.21, 8.42, 6.97], [8.08, 0.38, 6.73], [3.62, 5.01, 3.77], [5.22, 0.09, 0.25], [1.15, 3.44, 5.06], [7.22, 0.57, 4.08], [9.89, 4.11, 7.03], [6.93, 1.38, 9.35], [1.86, 6.25, 5.14], [9.56, 10.43, 4.51], [10.55, 7.05, 6.88], [5.01, 1.87, 4.8], [9.09, 0.92, 1.76], [3.66, 4.08, 6.4], [0.76, 4.0, 10.05], [4.6, 10.24, 3.11], [1.41, 2.27, 8.0], [10.9, 10.13, 7.12], [4.17, 7.48, 1.96], [6.43, 4.1, 2.93], [7.62, 5.86, 8.67], [10.65, 1.56, 6.47], [2.0, 7.99, 7.35], [2.52, 4.5, 0.9], [0.81, 2.97, 2.08], [2.26, 0.57, 5.59], [10.4, 4.75, 3.27], [9.48, 2.38, 3.98], [8.89, 7.56, 3.99], [8.47, 3.66, 10.05], [4.32, 2.75, 0.79], [10.04, 5.73, 0.69], [4.89, 7.53, 4.88], [1.2, 9.69, 9.91], [2.99, 1.6, 2.66], [2.57, 10.89, 8.0], [3.05, 9.76, 0.77], [3.84, 6.53, 10.35], [7.21, 5.82, 5.95], [1.92, 1.52, 10.83], [5.12, 6.93, 7.93], [5.53, 3.98, 9.79], [5.47, 10.82, 6.54], [2.46, 8.87, 4.36], [9.63, 7.98, 9.42], [7.1, 5.61, 0.55], [6.12, 8.26, 10.59], [1.35, 4.89, 7.34], [1.47, 6.7, 2.47], [4.31, 9.26, 9.06], [6.92, 8.98, 2.17], [6.6, 2.64, 6.52]]}}, "density": {"method": "The volume that VASP's r²SCAN+rVV10 gave after the learned potential's quench.", "known_error": "It was 4% from the measured density (root mean square) in 45 oxide glasses and dense films.", "g_per_cm3": 6.05}, "thermal_conductivity": {"method": "Calculated by the harmonic theory of Allen and Feldman, in r²SCAN+rVV10 without spin, by our plane-wave PAW DFT code. That relaxed the cell's atoms again at its volume, to 0.003 eV/Å, and found its force constants by perturbation theory, at 500 eV and Γ. They were interpolated to 4×4×4 wavevectors, with the long-ranged forces of the Born charges. A mode's diffusivity sums its couplings to the others by the heat flux, and we gave that sum's delta function a Gaussian's standard deviation of 1.2 meV, which is four spacings of the lower half of the modes. The modes have Bose–Einstein statistics, and the structure is frozen at every temperature. Anharmonicity, the long free paths of sound waves, any electrons' heat and a film's interfaces are left out.", "known_error": "It usually reads low, and it failed its check on films. For about 55 bulk oxide glasses at room temperature, it gave a median 0.8 of the measured value, and 0.65 to 1.1 for eight in ten. About a quarter of those were measured as diffusivities, which we multiplied by our own heat capacities. For 19 oxide and nitride films the median was 0.8 too, but that range was 0.5 to 1.6, and it predicted the changes between one laboratory's films no better than assuming none. In–Zn and In–Ga–Zn oxides read 0.45 to 0.75, and no oxide of Hf or Zr could be checked. Other temperatures are nearly unchecked, and the cold values can be much lower still, as Si₃N₄'s was at 100 K.", "cautions": ["Some of these results are doubtful; see the notes after them."], "at_300_k_w_per_m_k": 0.773, "along_x_y_and_z_at_300_k_w_per_m_k": [0.764, 0.739, 0.817], "by_temperature_w_per_m_k": {"100 K": 0.387, "150 K": 0.533, "200 K": 0.641, "250 K": 0.718, "300 K": 0.773, "400 K": 0.842, "500 K": 0.881, "600 K": 0.904}, "notes_on_the_results": {"cautions": ["In this cell, some interpolated modes away from Γ are imaginary, and are left out."]}}, "dielectric_response": {"method": "Perturbation theory in r²SCAN+rVV10 by our DFT code, on a shifted 2×2×2 mesh, with the ions' part from the harmonic modes at Γ. One soft mode can dominate that part in a cell.", "known_error": "These weren't themselves checked against measurements. In 356 oxide cells both constants were a median 2% above those of a method in VASP, whose static constant erred by about 25% against measured oxides. That one was 1.6 to 1.8 times too high for five of nine films with much La or Zr, and only 0.4 to 0.6 of the four highest measured constants, those of Nb₂O₅, SrTa₂O₆, LaLuO₃ and a bismuth borate.", "electronic_dielectric_constant": 3.82, "static_dielectric_constant": 18.4, "mean_born_charges_e": {"Al": 2.78, "Hf": 4.61, "La": 4.07, "O": -2.31}}, "run_times": ["r²SCAN+rVV10 relaxation, perturbation theory with a field and Allen–Feldman sums in our DFT code (96 atoms): 595 s on 16 vCPUs (AMD EPYC)."]}